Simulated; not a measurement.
{"formula": "SrPd4O8", "space_group": "R-3m", "property": "Bader charges", "method": {"name": "r²SCAN, with Bader's analysis of the density", "program": "our DFT code", "known_error": "In our tests on over 100 crystals, our DFT code's and VASP's mean charges of an element differed by 0.01 e in the median, and by about 0.3 e at most, in perchlorates, where our DFT code's match a calculation with all the electrons."}, "notes": ["Sites are numbered by element in the order of the structure's list, and are given only where an element's atoms differ by 0.05 e or more.", "A Bader charge is not an oxidation state: in a salt it's usually smaller, and in an alloy it also counts how the atoms share the space.", "Our own script averages the atoms' charges, and gives any maximum of the density on a bond between two like atoms of a non-metal or metalloid to those atoms.", "The remaining notes are on the crystal's structure and ground state.", "r²SCAN can choose the wrong magnetic order, or give one to a crystal that really has none."], "caution": "The crystal's structure or ground state is in some doubt; see the notes after the results.", "values": {"mean_charges_e": {"Sr": 1.69, "Pd": 1.36, "O": -0.89}, "charges_of_unlike_sites_e": {"Pd1": 1.12, "Pd2": 1.44, "O1": -0.79, "O2": -0.93}, "mean_basin_volumes_Å3": {"Sr": 19.2, "Pd": 12.4, "O": 13.8}}, "structure": {"cell": {"a": 6.192, "c": 17.914}, "sites": [["Sr", "3a", 0, 0, 0], ["Pd", "3b", 0, 0, 0.5], ["Pd", "9d", 0.5, 0, 0.5], ["O", "6c", 0, 0, 0.2213], ["O", "18h", 0.1535, 0.8465, 0.108]], "relaxed_in": "r²SCAN", "starting_structure": "a calculated one from the Alexandria database"}, "ground_state": {"method": "r²SCAN", "program": "our DFT code", "energy_above_hull_meV_per_atom": 70, "magnetic_order": "antiferromagnetic"}, "notes_on_the_results": {"notes": ["The basins leave out 10% of the cell, where the density is under 0.001 electrons per bohr³.", "The remaining notes are on the crystal's structure and ground state.", "Without a U, the gap in r²SCAN of a compound with moments on an open d shell can be several times too narrow."]}, "run_times": {"this_property": ["Our DFT code, r²SCAN single point with Bader charges (26 atoms, 108 k-points, spin-polarised): 36 s on 16 vCPUs (AMD EPYC)."]}}